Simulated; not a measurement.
{"formula": "Cu2Au3Zn2", "space_group": "C2/m", "property": "electric field gradients and quadrupole couplings", "method": {"name": "r²SCAN", "program": "dft", "known_error": "These runs use's own PAW data, which differ from the ground state's."}, "notes": ["The gradients are for atoms at rest. Vzz is the tensor's principal value of largest size. A coupling is the size of eQVzz/h, for the isotope's tabulated quadrupole moment Q (Stone, IAEA, INDC(NDS)-0833, 2021). A site's number counts its element's sites in the structure's order.", "Spin–orbit coupling is left out, which can move the gradients at and beside Au. In our tests it moved some heavy elements' by next to nothing, and Bi's in Bi₂Se₃ by over half."], "caution": "Some of these results are doubtful; see the notes after them.", "structure": {"cell": {"a": 7.658, "b": 4.349, "c": 7.224, "beta": 116.72}, "sites": [["Cu", "4i", 0.1863, 0, 0.402], ["Au", "2a", 0, 0, 0], ["Au", "4i", 0.2264, 0, 0.7849], ["Zn", "4i", 0.4694, 0, 0.2846]], "relaxed_in": "r²SCAN", "starting_structure": "a calculated one from the Alexandria database"}, "values": {"sites": {"Cu": {"Vzz_1e21_V_per_m2": -2.64, "asymmetry": 0.91, "isotope": "63Cu", "quadrupole_coupling_size_MHz": 14.1, "highest_NQR_line_MHz": 7.95}, "Au1": {"Vzz_1e21_V_per_m2": -14.6, "asymmetry": 0.75, "Vzz_axis": "along c", "isotope": "197Au", "quadrupole_coupling_size_MHz": 193, "highest_NQR_line_MHz": 105}, "Au2": {"Vzz_1e21_V_per_m2": 15.5, "asymmetry": 0.79, "Vzz_axis": "at 69° to its shortest bond (to Zn)", "isotope": "197Au", "quadrupole_coupling_size_MHz": 205, "highest_NQR_line_MHz": 113}, "Zn": {"Vzz_1e21_V_per_m2": 6.58, "asymmetry": 0.07, "isotope": "67Zn", "quadrupole_coupling_size_MHz": 19.4, "highest_NQR_line_MHz": 5.81}}}, "ground_state": {"method": "r²SCAN", "program": "dft", "energy_above_hull_meV_per_atom": 58, "magnetic_order": "none"}, "notes_on_the_results": {"notes": ["By Löwdin's projections in the DFT code, Au1's d orbitals hold 9.78 electrons, and dxy + dx²−y² − (dxz + dyz)/2 − dz² is +0.03, with z along the axis of Vzz; Au2's d orbitals hold 9.77 electrons, and dxy + dx²−y² − (dxz + dyz)/2 − dz² is −0.04, with z along the axis of Vzz. These counts move charge from anions to cations, so they compare only between sites with like neighbours, and to about 0.03 electron. A positive imbalance makes Vzz more positive, but uneven p orbitals, which aren't counted, often outweigh it.", "The gradient at Au1 and Au2 is less sure than the known error says. Those of linear gold(I) were 11 to 38% too small, and those of square-planar gold(III) up to 1.9 mm/s off, most of all where the measured one is near zero.", "At Cu and Zn, a coarser mesh of k-points may change the gradient by up to a quarter, or by 0.04 × 10²¹ V/m² where it is small.", "Where the asymmetry is near 1, Vzz's sign and axis say little.", "The remaining notes are on the crystal's structure and ground state.", "The crystal's relaxation began in space group P-1 with 7 atoms in the primitive cell, and ended within 0.03 Å of the higher symmetry of space group C2/m."]}, "run_times": {"this_property": ["r²SCAN single point with electric field gradients (7 atoms, 4,200 k-points): 2.3 min on 16 vCPUs (Intel Xeon).", "r²SCAN single point with electric field gradients on a coarser k-mesh as a check (7 atoms, 1,920 k-points): 38 s on 16 vCPUs (Intel Xeon).", "r²SCAN single point (7 atoms, 847 k-points): 30 s on 16 vCPUs (AMD EPYC).", "Together these used 55 vCPU-minutes."]}}